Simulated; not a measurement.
{"formula": "Ca2TiSnSi2O10", "space_group": "P-1", "property": "point defect", "of": {"defect": "Al on Si's site"}, "method": {"name": "HSE06 supercell at one k-point, with the atoms held where r²SCAN left them after a search in PBEsol, and corrected for its size", "program": "VASP 6.6.1, with our DFT code for the band gap and the permittivities, and pydefect 0.10.1 for the correction", "known_error": "Only two deep acceptors' levels were checked, which were 0.06 and 0.13 eV deeper than measured; it binds localised holes less deeply than our study in r²SCAN, by up to 2 eV in the widest gaps."}, "notes": ["Charges from +3 to −1 were calculated, in a supercell of 80 atoms whose images lie 10.1 Å apart. There, at one mean-value k-point, away from Γ, VASP relaxed 16 defect structures with PBEsol, and then, with r²SCAN, the best at each charge that the defect held. A relaxation stops, often at its first step in the second functional, once it is predicted to gain under 4 meV more in the first or 8 meV in the second, and that gain is counted. One that runs out of steps may have up to 50 meV left. The size correction (after Kumagai and Oba) uses a static permittivity of 11 to 21 by axis.", "Only the nearest neighbours are listed, so longer bonds may be left out.", "In such a compound of Ti, HSE06's gap may be too wide as well as too narrow, and the levels' depths err with it.", "The remaining notes are on the crystal's structure and ground state.", "In a wide-gap oxide of Ti, V, Nb, Ta, Mo or W, the gap in r²SCAN is typically 0 to 15% below the measured edge of absorption, by our tests."], "caution": "Some of these results are doubtful; see the notes after them.", "values": {"host_band_gap_eV": 5.05, "stable_charges": null, "transition_levels": [{"charges": "+2/0", "above_valence_band_eV": null, "below_conduction_band_eV": null}, {"charges": "0/-1", "above_valence_band_eV": 0.91, "below_conduction_band_eV": 4.14}]}, "structure": {"cell": {"a": 5.462, "b": 5.534, "c": 7.132, "alpha": 104.47, "beta": 103.35, "gamma": 106.02}, "sites": [["Ca", "2i", 0.3334, 0.6666, 0.2245], ["Ti", "1a", 0, 0, 0], ["Sn", "1b", 0, 0, 0.5], ["Si", "2i", 0.3211, 0.6837, 0.7513], ["O", "2i", 0.0799, 0.9243, 0.2405], ["O", "2i", 0.1001, 0.6843, 0.8735], ["O", "2i", 0.2682, 0.3871, 0.5994], ["O", "2i", 0.3222, 0.8879, 0.6206], ["O", "2i", 0.386, 0.2418, 0.0783]], "relaxed_in": "r²SCAN", "starting_structure": "a calculated one from the Materials Project"}, "ground_state": {"method": "r²SCAN", "program": "our DFT code", "energy_above_hull_meV_per_atom": 1, "magnetic_order": "none"}, "notes_on_the_results": {"notes": ["VASP then ran HSE06 on five of the defect's structures and on the perfect cell, with the atoms held. Those are the states that were stable in r²SCAN or might become so, and the hybrid hasn't tested any other charge. The valence-band top is the perfect cell's highest level, moved by r²SCAN's step from its k-point to the true top, and the gap of 5.0 eV is HSE06's by our DFT code. These values leave out spin–orbit coupling, which hardly changes the ground state's gap.", "The study in r²SCAN has these doubts. The closed shell at a charge of +1 came out unstable beside a stable open one, from whose structure it wasn't started. So a lower form or spin of it may have been missed, and its energy and levels aren't settled. By this method a hole also traps itself in the perfect crystal, by 1.06 eV, so no more than the rest of its depth binds it to the defect. The hybrid ran only on its structures, so a level beside a charge of +1 isn't settled here either.", "As the Fermi level rises through the gap, the defect's charge seems to go from +2 to 0, then −1. (+2/0) isn't settled, and came out 0.89 eV above the valence-band top and 4.16 eV below the conduction-band bottom. It takes more than one electron at once (negative U), and there the charge +1 lies 0.26 eV higher. (0/−1) lies 0.91 eV above the valence-band top and 4.14 eV below the conduction-band bottom.", "Counting from the valence-band top, the study from r²SCAN's energies, in the same gap, has (+2/0) unsettled at 0.57 eV; (0/−1) at 1.25 eV. That study's energy at a charge of 0 isn't plain r²SCAN's, whose self-interaction tends to spread a carrier. The trapped hole's energy is taken from its orbital, as calculated in the same structure without that carrier. Not all of that study's levels are settled.", "At a charge of −1, it has 4 O at 1.73 to 1.77 Å, where Si had 4 O at 1.64 Å. At a charge of 0, with one unpaired electron and 62% of the atoms' spin on one O, it has 4 O at 1.74 to 1.77 Å, where Si had 4 O at 1.64 Å. At a charge of +2, with one unpaired electron and 69% of the atoms' spin on one O, it has 4 O at 1.70 to 1.82 Å, where Si had 4 O at 1.64 Å (of which 1 O is now 2.42 Å away), and lies 1.0 Å off the site, and one O atom has moved 1.6 Å off its site, and two O have formed a bond of 1.37 Å.", "At a charge of +2, HSE06 leaves a force of 1.2 eV/Å, net of any in the perfect cell, on an atom, so that state might gain up to some tenths of an eV by relaxing. With self-interaction taken out, the study in r²SCAN traps a hole 1.25 eV from the valence-band top, at a charge of 0. Methods can differ by half an eV or more on such a carrier, even on one structure."]}, "run_times": {"this_property": ["Our DFT code, r²SCAN single point (16 atoms, 60 k-points): 14 s on 4 vCPUs (Intel Xeon).", "Our DFT code, HSE06 single point with band energies (16 atoms, 36 k-points, bands at 6 k-points): 74 s on 16 vCPUs (AMD EPYC).", "Our DFT code, r²SCAN single point with band energies (16 atoms, 120 k-points, bands at 4 k-points): 10 s on 16 vCPUs (AMD EPYC).", "Our DFT code, r²SCAN DFPT Γ-point phonons, permittivity and Born charges with their ground state (16 atoms, 60 k-points, further k-points of its own for the field's response): 32 s on 16 vCPUs (AMD EPYC).", "pydefect, finite-size charge corrections, 24 runs: 2 to 4 s each on 4 vCPUs (AMD EPYC), summing to 63 s.", "Its runs, timed or not, include those on the perfect crystal, and the semilocal search for the defect's structures."]}}